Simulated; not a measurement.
{"formula": "Pr2Co3Ge5", "space_group": "Ibam", "property": "plasma frequency and Fermi velocity", "method": {"name": "r²SCAN", "program": "Our DFT code and BoltzTraP2 26.3.1", "known_error": "In our tests on 28 metals, its plasma frequencies missed the measured ones by 13% in the median and were mostly too high, most of all in the magnets Fe and FeSn, at 1.7 and 2.6 times the measured."}, "notes": ["BoltzTraP2 interpolated the bands from 1976 irreducible k-points. The sums over the Fermi surface are at 300 K, without spin–orbit coupling. The plasma frequency is Drude's, unscreened. All electrons are taken to have one mean free path λ, which isn't calculated. Correlations that make electrons heavier are left out.", "These are the figures of the magnetic order that is given, and can change much with that order.", "The remaining notes are on the crystal's structure and ground state.", "Pr is calculated as trivalent, with its 4f electrons held in the core, so their moment and levels are left out. Its PAW file is pslibrary's, regenerated with an added f projector that was set by agreement with VASP.", "r²SCAN puts the magnetic metals Cr, Fe and Co too low in energy beside many of their compounds, so one that has been made can seem unstable, most of all where that element is among its competing phases.", "r²SCAN can give a metal moments that are too large, or that the real one lacks, and can choose the wrong order."], "caution": "The crystal's structure or ground state is in some doubt; see the notes after the results.", "structure": {"cell": {"a": 9.758, "b": 11.871, "c": 5.913}, "sites": [["Pr", "8j", 0.2392, 0.3676, 0], ["Co", "4a", 0, 0, 0.25], ["Co", "8j", 0.1079, 0.6355, 0], ["Ge", "4b", 0.5, 0, 0.25], ["Ge", "8g", 0, 0.2376, 0.25], ["Ge", "8j", 0.1558, 0.0997, 0]], "relaxed_in": "r²SCAN", "starting_structure": "a calculated one from the Materials Project"}, "values": {"plasma_frequency_eV": 2.52, "rms_fermi_velocity_1e5_m_per_s": 2.77, "resistivity_times_mean_free_path_1e-16_ohm_m2": 24.0, "lowest_plasma_frequency_eV": 2.43, "highest_plasma_frequency_eV": 2.64, "resistivity_times_mean_free_path_along_best_axis_1e-16_ohm_m2": 23.0, "resistivity_times_mean_free_path_along_worst_axis_1e-16_ohm_m2": 24.6, "spin_polarisation_of_current_percent": 24}, "ground_state": {"method": "r²SCAN", "program": "our DFT code", "energy_above_hull_meV_per_atom": 11, "magnetic_order_without_4f_moments": "ferromagnetic", "kind_of_order_is_decided_in_this_method": false}, "notes_on_the_results": {"notes": ["The plasma frequency is 2.64 eV along c, 2.48 along b and 2.43 along a, with a root mean square of 2.52.", "The resistivity times λ is 23.0 × 10⁻¹⁶ Ω m² along c, 24.4 along b and 24.6 along a, with a harmonic mean of 24.0.", "The mean plasma frequency is 1.98 eV for the majority spin and 1.55 eV for the minority spin, which add in squares. In these sums the two spins have 0.24 and 0.30 states per eV and atom, with root-mean-square velocities of 3.28 and 2.28 × 10⁵ m/s. With one relaxation time, the current's spin polarisation is 24%, in favour of the majority spin.", "The remaining notes are on the crystal's structure and ground state.", "The magnetic order is undecided, since the lowest states are too close to rank with confidence."]}, "run_times": {"this_property": ["Our DFT code, r²SCAN single point with band energies, 14 runs (20 atoms, 320 k-points, spin-polarised): from 64 s (bands at 112 k-points) to 6.2 min (bands at 320 k-points) on 16 vCPUs, summing to 29 min.", "BoltzTraP2, band interpolation and Boltzmann transport, 5 runs (20 atoms, 16 bands): from 4 s (51 irreducible k-points) to 35 s (1,976 irreducible k-points) on 4 vCPUs (AMD EPYC), summing to 58 s.", "Together these used 7.9 vCPU-hours."]}}